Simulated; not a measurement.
{"material": "amorphous Ga₀.₉Si₀.₁O₁.₅₅ on 4H-SiC", "family": "amorphous insulators on GaN and silicon carbide", "design": {"channel": "4H-SiC", "host": "Ga", "guest": "Si", "share": 0.1, "nitrogen": 0}, "what": "one periodic stack of amorphous Ga₀.₉Si₀.₁O₁.₅₅ and 4H-SiC(0001), with two interfaces", "formula": "Ga40C120H24O80Si124", "method": "Quenched from the melt with the learned potential PET-MAD, and partly relaxed in r²SCAN with the channel's inner planes held. The barriers use this stack's line-up, HSE06 edges for the channel, and dielectric-dependent PBE0 edges for the vibrating glass. The channel is two mirrored halves, whose backs are capped with hydrogen and face each other across a gap.", "check_against_measurements": {"summary": "Barriers for holes were compared with 18 photoemission values from three groups, mostly of simple oxides on GaN. A change of insulator within one group's values was 0.63 eV off, against 1.03 eV for predicting no change, but among the metal oxides alone it was hardly better than predicting no change. Barriers for electrons failed the same check (1.6 eV off, no better than no change), and oxynitrides, the interface's own dipole and the other properties are unchecked.", "properties": {"barrier for holes": {"bar": "missed, with an error in a change of 0.63 eV, where 0.5 was allowed and predicting no change gives 1.03", "least_change_taken_as_resolved": "0.65 eV"}}, "failed": {"barrier for electrons": "an error in a change of 1.63 eV, against a bar of 0.50 and 1.60 for predicting no change"}}, "known_limit": "Against 12 measured cases on GaN and SiC, ten of this method's conduction edges were within about 0.8 eV, as often high as low. MgO's was about 3 eV too low, and that of an oxide of Al and Ti 1.5 eV too high. So a change in the barrier for electrons between insulators was no better than predicting none.", "caveats": ["By our own rule, a cell is partly crystallised if its cations' strongest Bragg peak is over half a perfect crystal's. Glassy ones have 0.15 to 0.4 of it, and some lie between.", "The hybrid's gaps of these glasses can miss those of real films by about 2 eV either way. Silica's is 9.9 eV against a measured 8.9 (Afanas'ev and Stesmans, 2000), and MgO's barriers on GaN are 2.3 eV for holes and 0.1 for electrons, against a measured 1.2 and 2.8 (Supardan and colleagues, 2019)."], "quench_ps": 13.8, "partly_crystallised": false, "strongest_bragg_peak_of_the_cations": 0.225, "barriers_ev": {"electrons": -0.539, "holes": 2.567}, "r2scan_gap_at_one_k_point_ev": 2.056, "largest_force_left_ev_angstrom": 0.105, "structure_from_learned_potential": {"lattice_angstrom": [[9.228, 5.328, 0.0], [-9.228, 5.328, 0.0], [0.0, 0.0, 46.071]], "sites_fractional": [["Si", 0.0005, 0.5048, 0.5959], ["Si", 0.1664, 0.836, 0.593], ["Si", 0.9979, 0.0018, 0.5932], ["Si", 0.1644, 0.333, 0.5946], ["Si", 0.3299, 0.6661, 0.5954], ["Si", 0.3312, 0.17, 0.5947], ["Si", 0.4947, 0.5034, 0.598], ["Si", 0.6671, 0.8363, 0.5961], ["Si", 0.4992, 0.0067, 0.5949], ["Si", 0.6682, 0.336, 0.5954], ["Si", 0.8342, 0.6684, 0.5953], ["Si", 0.8279, 0.1652, 0.5949], ["C", 0.1658, 0.6683, 0.581], ["C", 0.3325, 0.0035, 0.5807], ["C", 0.1651, 0.1684, 0.5806], ["C", 0.3307, 0.501, 0.5814], ["C", 0.4977, 0.8356, 0.5827], ["C", 0.5002, 0.3377, 0.5829], ["C", 0.6649, 0.6668, 0.5828], ["C", 0.8321, 0.0019, 0.5805], ["C", 0.6652, 0.1693, 0.5807], ["C", 0.8337, 0.5019, 0.5815], ["C", 0.9988, 0.835, 0.5807], ["C", 0.9975, 0.3352, 0.5825], ["Si", 0.1664, 0.6665, 0.5402], ["Si", 0.3335, 0.0008, 0.54], ["Si", 0.1665, 0.1671, 0.5399], ["Si", 0.3333, 0.5003, 0.5405], ["Si", 0.4996, 0.8337, 0.541], ["Si", 0.5003, 0.3347, 0.5411], ["Si", 0.6659, 0.6662, 0.5412], ["Si", 0.8328, 0.0002, 0.5401], ["Si", 0.6663, 0.1671, 0.5401], ["Si", 0.8333, 0.5001, 0.5405], ["Si", 0.9993, 0.8333, 0.5399], ["Si", 0.9994, 0.3338, 0.5408], ["C", 0.1667, 0.5, 0.5266], ["C", 0.3333, 0.8333, 0.5266], ["C", 0.1667, 1.0, 0.5266], ["C", 0.3333, 0.3333, 0.5266], ["C", 0.5, 0.6667, 0.5266], ["C", 0.5, 0.1667, 0.5266], ["C", 0.6667, 0.5, 0.5266], ["C", 0.8333, 0.8333, 0.5266], ["C", 0.6667, 1.0, 0.5266], ["C", 0.8333, 0.3333, 0.5266], ["C", 0.0, 0.6667, 0.5266], ["C", 0.0, 0.1667, 0.5266], ["Si", 0.1667, 0.5, 0.4855], ["Si", 0.3333, 0.8333, 0.4855], ["Si", 0.1667, 1.0, 0.4855], ["Si", 0.3333, 0.3333, 0.4855], ["Si", 0.5, 0.6667, 0.4855], ["Si", 0.5, 0.1667, 0.4855], ["Si", 0.6667, 0.5, 0.4855], ["Si", 0.8333, 0.8333, 0.4855], ["Si", 0.6667, 1.0, 0.4855], ["Si", 0.8333, 0.3333, 0.4855], ["Si", 0.0, 0.6667, 0.4855], ["Si", 0.0, 0.1667, 0.4855], ["C", 0.1667, 0.6667, 0.4718], ["C", 0.3333, 0.0, 0.4718], ["C", 0.1667, 0.1667, 0.4718], ["C", 0.3333, 0.5, 0.4718], ["C", 0.5, 0.8333, 0.4718], ["C", 0.5, 0.3333, 0.4718], ["C", 0.6667, 0.6667, 0.4718], ["C", 0.8333, 0.0, 0.4718], ["C", 0.6667, 0.1667, 0.4718], ["C", 0.8333, 0.5, 0.4718], ["C", 0.0, 0.8333, 0.4718], ["C", 0.0, 0.3333, 0.4718], ["Si", 0.1667, 0.6667, 0.4309], ["Si", 0.3333, 0.0, 0.4309], ["Si", 0.1667, 0.1667, 0.4309], ["Si", 0.3333, 0.5, 0.4309], ["Si", 0.5, 0.8333, 0.4309], ["Si", 0.5, 0.3333, 0.4309], ["Si", 0.6667, 0.6667, 0.4309], ["Si", 0.8333, 0.0, 0.4309], ["Si", 0.6667, 0.1667, 0.4309], ["Si", 0.8333, 0.5, 0.4309], ["Si", 0.0, 0.8333, 0.4309], ["Si", 0.0, 0.3333, 0.4309], ["C", 1.0, 0.5, 0.4173], ["C", 0.1667, 0.8333, 0.4173], ["C", 0.0, 0.0, 0.4173], ["C", 0.1667, 0.3333, 0.4173], ["C", 0.3333, 0.6667, 0.4173], ["C", 0.3333, 0.1667, 0.4173], ["C", 0.5, 0.5, 0.4173], ["C", 0.6667, 0.8333, 0.4173], ["C", 0.5, 1.0, 0.4173], ["C", 0.6667, 0.3333, 0.4173], ["C", 0.8333, 0.6667, 0.4173], ["C", 0.8333, 0.1667, 0.4173], ["Si", 1.0, 0.5, 0.3762], ["Si", 0.1667, 0.8333, 0.3762], ["Si", 0.0, 0.0, 0.3762], ["Si", 0.1667, 0.3333, 0.3762], ["Si", 0.3333, 0.6667, 0.3762], ["Si", 0.3333, 0.1667, 0.3762], ["Si", 0.5, 0.5, 0.3762], ["Si", 0.6667, 0.8333, 0.3762], ["Si", 0.5, 1.0, 0.3762], ["Si", 0.6667, 0.3333, 0.3762], ["Si", 0.8333, 0.6667, 0.3762], ["Si", 0.8333, 0.1667, 0.3762], ["C", 0.1667, 0.6667, 0.3625], ["C", 0.3333, 0.0, 0.3625], ["C", 0.1667, 0.1667, 0.3625], ["C", 0.3333, 0.5, 0.3625], ["C", 0.5, 0.8333, 0.3625], ["C", 0.5, 0.3333, 0.3625], ["C", 0.6667, 0.6667, 0.3625], ["C", 0.8333, 0.0, 0.3625], ["C", 0.6667, 0.1667, 0.3625], ["C", 0.8333, 0.5, 0.3625], ["C", 0.0, 0.8333, 0.3625], ["C", 0.0, 0.3333, 0.3625], ["H", 0.1667, 0.6667, 0.3393], ["H", 0.3333, 0.0, 0.3393], ["H", 0.1667, 0.1667, 0.3393], ["H", 0.3333, 0.5, 0.3393], ["H", 0.5, 0.8333, 0.3393], ["H", 0.5, 0.3333, 0.3393], ["H", 0.6667, 0.6667, 0.3393], ["H", 0.8333, 0.0, 0.3393], ["H", 0.6667, 0.1667, 0.3393], ["H", 0.8333, 0.5, 0.3393], ["H", 0.0, 0.8333, 0.3393], ["H", 0.0, 0.3333, 0.3393], ["Si", 0.9981, 0.503, 0.0008], ["Si", 0.1668, 0.8345, 0.0004], ["Si", 0.0062, 0.005, 1.0], ["Si", 0.172, 0.3396, 0.9985], ["Si", 0.3368, 0.6722, 0.9999], ["Si", 0.3355, 0.1707, 0.0009], ["Si", 0.5018, 0.5068, 0.0017], ["Si", 0.6662, 0.8372, 0.9999], ["Si", 0.4978, 0.9983, 0.9984], ["Si", 0.6642, 0.3391, 0.0002], ["Si", 0.8353, 0.6756, 0.998], ["Si", 0.836, 0.1726, 0.0009], ["C", 0.1668, 0.6681, 0.0132], ["C", 0.3334, 0.001, 0.0136], ["C", 0.169, 0.172, 0.0138], ["C", 0.3341, 0.5054, 0.0139], ["C", 0.5012, 0.8361, 0.014], ["C", 0.5005, 0.3372, 0.0143], ["C", 0.6707, 0.6739, 0.0138], ["C", 0.8362, 0.0043, 0.0126], ["C", 0.666, 0.1702, 0.0125], ["C", 0.8324, 0.5052, 0.013], ["C", 0.0019, 0.8366, 0.0136], ["C", 0.0021, 0.3379, 0.0133], ["Si", 0.1668, 0.6669, 0.0546], ["Si", 0.3332, 0.9998, 0.0545], ["Si", 0.167, 0.1677, 0.0545], ["Si", 0.3331, 0.5009, 0.0546], ["Si", 0.5001, 0.8335, 0.0546], ["Si", 0.5001, 0.3337, 0.055], ["Si", 0.6679, 0.6684, 0.0545], ["Si", 0.8339, 0.0006, 0.0544], ["Si", 0.6661, 0.1671, 0.0542], ["Si", 0.8329, 0.5012, 0.0544], ["Si", 0.0002, 0.8337, 0.0545], ["Si", 0.0006, 0.3341, 0.0545], ["C", 0.1667, 0.5, 0.0682], ["C", 0.3333, 0.8333, 0.0682], ["C", 0.1667, 1.0, 0.0682], ["C", 0.3333, 0.3333, 0.0682], ["C", 0.5, 0.6667, 0.0682], ["C", 0.5, 0.1667, 0.0682], ["C", 0.6667, 0.5, 0.0682], ["C", 0.8333, 0.8333, 0.0682], ["C", 0.6667, 1.0, 0.0682], ["C", 0.8333, 0.3333, 0.0682], ["C", 0.0, 0.6667, 0.0682], ["C", 0.0, 0.1667, 0.0682], ["Si", 0.1667, 0.5, 0.1093], ["Si", 0.3333, 0.8333, 0.1093], ["Si", 0.1667, 1.0, 0.1093], ["Si", 0.3333, 0.3333, 0.1093], ["Si", 0.5, 0.6667, 0.1093], ["Si", 0.5, 0.1667, 0.1093], ["Si", 0.6667, 0.5, 0.1093], ["Si", 0.8333, 0.8333, 0.1093], ["Si", 0.6667, 1.0, 0.1093], ["Si", 0.8333, 0.3333, 0.1093], ["Si", 0.0, 0.6667, 0.1093], ["Si", 0.0, 0.1667, 0.1093], ["C", 0.1667, 0.6667, 0.123], ["C", 0.3333, 0.0, 0.123], ["C", 0.1667, 0.1667, 0.123], ["C", 0.3333, 0.5, 0.123], ["C", 0.5, 0.8333, 0.123], ["C", 0.5, 0.3333, 0.123], ["C", 0.6667, 0.6667, 0.123], ["C", 0.8333, 0.0, 0.123], ["C", 0.6667, 0.1667, 0.123], ["C", 0.8333, 0.5, 0.123], ["C", 0.0, 0.8333, 0.123], ["C", 0.0, 0.3333, 0.123], ["Si", 0.1667, 0.6667, 0.164], ["Si", 0.3333, 0.0, 0.164], ["Si", 0.1667, 0.1667, 0.164], ["Si", 0.3333, 0.5, 0.164], ["Si", 0.5, 0.8333, 0.164], ["Si", 0.5, 0.3333, 0.164], ["Si", 0.6667, 0.6667, 0.164], ["Si", 0.8333, 0.0, 0.164], ["Si", 0.6667, 0.1667, 0.164], ["Si", 0.8333, 0.5, 0.164], ["Si", 0.0, 0.8333, 0.164], ["Si", 0.0, 0.3333, 0.164], ["C", 1.0, 0.5, 0.1775], ["C", 0.1667, 0.8333, 0.1775], ["C", 0.0, 0.0, 0.1775], ["C", 0.1667, 0.3333, 0.1775], ["C", 0.3333, 0.6667, 0.1775], ["C", 0.3333, 0.1667, 0.1775], ["C", 0.5, 0.5, 0.1775], ["C", 0.6667, 0.8333, 0.1775], ["C", 0.5, 1.0, 0.1775], ["C", 0.6667, 0.3333, 0.1775], ["C", 0.8333, 0.6667, 0.1775], ["C", 0.8333, 0.1667, 0.1775], ["Si", 1.0, 0.5, 0.2186], ["Si", 0.1667, 0.8333, 0.2186], ["Si", 0.0, 0.0, 0.2186], ["Si", 0.1667, 0.3333, 0.2186], ["Si", 0.3333, 0.6667, 0.2186], ["Si", 0.3333, 0.1667, 0.2186], ["Si", 0.5, 0.5, 0.2186], ["Si", 0.6667, 0.8333, 0.2186], ["Si", 0.5, 1.0, 0.2186], ["Si", 0.6667, 0.3333, 0.2186], ["Si", 0.8333, 0.6667, 0.2186], ["Si", 0.8333, 0.1667, 0.2186], ["C", 0.1667, 0.6667, 0.2323], ["C", 0.3333, 0.0, 0.2323], ["C", 0.1667, 0.1667, 0.2323], ["C", 0.3333, 0.5, 0.2323], ["C", 0.5, 0.8333, 0.2323], ["C", 0.5, 0.3333, 0.2323], ["C", 0.6667, 0.6667, 0.2323], ["C", 0.8333, 0.0, 0.2323], ["C", 0.6667, 0.1667, 0.2323], ["C", 0.8333, 0.5, 0.2323], ["C", 0.0, 0.8333, 0.2323], ["C", 0.0, 0.3333, 0.2323], ["H", 0.1667, 0.6667, 0.2555], ["H", 0.3333, 0.0, 0.2555], ["H", 0.1667, 0.1667, 0.2555], ["H", 0.3333, 0.5, 0.2555], ["H", 0.5, 0.8333, 0.2555], ["H", 0.5, 0.3333, 0.2555], ["H", 0.6667, 0.6667, 0.2555], ["H", 0.8333, 0.0, 0.2555], ["H", 0.6667, 0.1667, 0.2555], ["H", 0.8333, 0.5, 0.2555], ["H", 0.0, 0.8333, 0.2555], ["H", 0.0, 0.3333, 0.2555], ["Ga", 0.8745, 0.1987, 0.7027], ["O", 0.3107, 0.6009, 0.7338], ["O", 0.8548, 0.9296, 0.9153], ["O", 0.325, 0.8662, 0.6743], ["Ga", 0.7578, 0.6806, 0.699], ["O", 0.7691, 0.0971, 0.8171], ["O", 0.8588, 0.9527, 0.7813], ["O", 0.8409, 0.183, 0.9642], ["O", 0.218, 0.0271, 0.9104], ["O", 0.5977, 0.9546, 0.7786], ["Si", 0.9525, 0.0699, 0.8925], ["Ga", 0.8426, 0.4991, 0.6536], ["O", 0.9907, 0.7712, 0.9012], ["O", 0.2793, 0.7193, 0.8572], ["Ga", 0.5556, 0.4227, 0.9412], ["O", 0.3646, 0.3642, 0.7438], ["Ga", 0.9257, 0.9533, 0.7447], ["O", 0.8067, 0.1477, 0.63], ["Ga", 0.3245, 0.0163, 0.6516], ["O", 0.4906, 0.9824, 0.9638], ["O", 0.171, 0.8397, 0.629], ["O", 0.594, 0.6931, 0.7095], ["O", 0.4787, 0.6952, 0.907], ["Ga", 0.2457, 0.035, 0.7577], ["O", 0.4527, 0.1714, 0.8303], ["Ga", 0.4819, 0.3552, 0.8347], ["O", 0.6884, 0.3385, 0.6312], ["O", 0.4469, 0.1395, 0.7525], ["O", 0.6667, 0.3513, 0.9635], ["O", 0.858, 0.1225, 0.8739], ["Ga", 0.3089, 0.4802, 0.6535], ["O", 0.527, 0.6772, 0.7684], ["Ga", 0.249, 0.0677, 0.8271], ["O", 0.9731, 0.1417, 0.6755], ["Ga", 0.5039, 0.5417, 0.892], ["Ga", 0.1463, 0.167, 0.6574], ["O", 0.1762, 0.3474, 0.964], ["O", 0.7306, 0.5105, 0.6836], ["O", 0.7762, 0.3154, 0.9097], ["Ga", 0.6228, 0.1193, 0.7592], ["O", 0.2909, 0.7657, 0.7879], ["O", 0.5115, 0.154, 0.6861], ["O", 0.6479, 0.441, 0.7359], ["Ga", 0.5547, 0.3387, 0.7676], ["O", 0.2723, 0.2493, 0.8365], ["O", 0.1667, 0.324, 0.6304], ["Ga", 0.7866, 0.0124, 0.9425], ["O", 0.5444, 0.4479, 0.7987], ["O", 0.4947, 0.9047, 0.7286], ["O", 0.1731, 0.9867, 0.7937], ["Ga", 0.2073, 0.2703, 0.7195], ["O", 0.8413, 0.6857, 0.9628], ["Ga", 0.4655, 0.5549, 0.7366], ["O", 0.3351, 0.6885, 0.964], ["O", 0.2826, 0.4556, 0.8797], ["Ga", 0.2936, 0.6291, 0.8912], ["O", 0.0174, 0.0032, 0.9645], ["Ga", 0.6754, 0.3359, 0.7066], ["Ga", 0.6976, 0.1508, 0.8881], ["Ga", 0.4209, 0.7747, 0.7612], ["O", 0.2094, 0.9331, 0.8591], ["O", 0.3162, 0.8132, 0.912], ["O", 0.0084, 0.524, 0.632], ["O", 0.6569, 0.2532, 0.7887], ["Ga", 0.2792, 0.6707, 0.8196], ["O", 0.3974, 0.3757, 0.9169], ["Ga", 0.8184, 0.9882, 0.6537], ["O", 0.7379, 0.2196, 0.7287], ["O", 0.4731, 0.5068, 0.633], ["O", 0.6479, 0.0078, 0.9179], ["O", 0.6487, 0.8075, 0.82], ["Ga", 0.1684, 0.6648, 0.944], ["O", 0.6836, 0.0164, 0.6781], ["Ga", 0.9973, 0.8417, 0.6545], ["O", 0.9956, 0.0002, 0.6293], ["Ga", 0.3979, 0.9796, 0.7069], ["O", 0.5391, 0.0302, 0.8638], ["O", 0.9912, 0.5059, 0.9642], ["O", 0.0242, 0.0049, 0.8705], ["Si", 0.1026, 0.9245, 0.8864], ["O", 0.3389, 0.168, 0.9656], ["O", 0.2777, 0.3263, 0.6816], ["Ga", 0.1842, 0.6882, 0.6559], ["O", 0.057, 0.1984, 0.9133], ["Ga", 0.5447, 0.6223, 0.8067], ["O", 0.5523, 0.5215, 0.8544], ["O", 0.811, 0.3187, 0.6786], ["Ga", 0.4866, 0.8458, 0.9359], ["O", 0.317, 0.1631, 0.6301], ["O", 0.6641, 0.8496, 0.964], ["O", 0.4964, 0.0356, 0.6304], ["Ga", 0.621, 0.1615, 0.8256], ["O", 0.6766, 0.8468, 0.6306], ["Ga", 0.0558, 0.7457, 0.7161], ["O", 0.2284, 0.8993, 0.7299], ["O", 0.162, 0.0082, 0.6722], ["Ga", 0.6623, 0.1621, 0.6548], ["Ga", 0.3588, 0.9046, 0.8748], ["O", 0.0692, 0.3923, 0.8315], ["O", 0.6709, 0.57, 0.9141], ["Ga", 0.8354, 0.7357, 0.9247], ["Ga", 0.2301, 0.3917, 0.8425], ["O", 0.3087, 0.6473, 0.6312], ["O", 0.3513, 0.5488, 0.8186], ["O", 0.5066, 0.5146, 0.9673], ["O", 0.0547, 0.58, 0.7257], ["O", 0.7534, 0.2836, 0.8526], ["Ga", 0.8297, 0.3434, 0.9457], ["O", 0.9055, 0.7759, 0.729], ["O", 0.1224, 0.0918, 0.739], ["O", 0.1548, 0.5215, 0.9189], ["O", 0.8161, 0.0142, 0.7254], ["O", 0.0735, 0.3421, 0.7207], ["Ga", 0.185, 0.0141, 0.9483], ["Ga", 0.6397, 0.8894, 0.7085], ["Si", 0.7261, 0.9469, 0.7986], ["O", 0.2068, 0.5508, 0.6804], ["O", 0.8436, 0.8396, 0.6749], ["O", 0.858, 0.6701, 0.6307], ["Ga", 0.2152, 0.3689, 0.9247], ["Ga", 0.8976, 0.2483, 0.8413], ["O", 0.1627, 0.8282, 0.9636], ["Si", 0.1582, 0.5209, 0.7153], ["O", 0.0244, 0.6991, 0.676]]}, "structure_after_r2scan": {"lattice_angstrom": [[9.228, 5.328, 0.0], [-9.228, 5.328, 0.0], [0.0, 0.0, 46.071]], "sites_fractional": [["Si", 0.9997, 0.4997, 0.5954], ["Si", 0.1653, 0.8313, 0.5929], ["Si", 0.9973, 0.997, 0.5928], ["Si", 0.1633, 0.3285, 0.5942], ["Si", 0.3292, 0.6614, 0.5951], ["Si", 0.3302, 0.1648, 0.5946], ["Si", 0.4938, 0.4986, 0.5977], ["Si", 0.6665, 0.8311, 0.5957], ["Si", 0.4983, 0.0016, 0.5945], ["Si", 0.6675, 0.3309, 0.5952], ["Si", 0.833, 0.6633, 0.5951], ["Si", 0.8275, 0.1602, 0.5946], ["C", 0.1652, 0.6645, 0.581], ["C", 0.3316, 0.999, 0.5807], ["C", 0.1645, 0.1641, 0.5805], ["C", 0.33, 0.4969, 0.5812], ["C", 0.4973, 0.8315, 0.5827], ["C", 0.4994, 0.333, 0.5831], ["C", 0.6641, 0.6624, 0.5826], ["C", 0.8317, 0.9976, 0.5804], ["C", 0.6646, 0.1649, 0.5807], ["C", 0.8326, 0.4975, 0.5814], ["C", 0.998, 0.8306, 0.5807], ["C", 0.9966, 0.3307, 0.5823], ["Si", 0.1664, 0.6659, 0.5401], ["Si", 0.3333, 0.0, 0.5399], ["Si", 0.1664, 0.1664, 0.5399], ["Si", 0.3331, 0.4995, 0.5404], ["Si", 0.4994, 0.8329, 0.5409], ["Si", 0.5002, 0.3338, 0.5411], ["Si", 0.6659, 0.6653, 0.5411], ["Si", 0.8329, 0.9995, 0.54], ["Si", 0.6663, 0.1664, 0.5401], ["Si", 0.833, 0.4994, 0.5404], ["Si", 0.9992, 0.8326, 0.5399], ["Si", 0.9992, 0.333, 0.5406], ["C", 0.1667, 0.5, 0.5266], ["C", 0.3333, 0.8333, 0.5266], ["C", 0.1667, 1.0, 0.5266], ["C", 0.3333, 0.3333, 0.5266], ["C", 0.5, 0.6667, 0.5266], ["C", 0.5, 0.1667, 0.5266], ["C", 0.6667, 0.5, 0.5266], ["C", 0.8333, 0.8333, 0.5266], ["C", 0.6667, 1.0, 0.5266], ["C", 0.8333, 0.3333, 0.5266], ["C", 0.0, 0.6667, 0.5266], ["C", 0.0, 0.1667, 0.5266], ["Si", 0.1667, 0.5, 0.4855], ["Si", 0.3333, 0.8333, 0.4855], ["Si", 0.1667, 1.0, 0.4855], ["Si", 0.3333, 0.3333, 0.4855], ["Si", 0.5, 0.6667, 0.4855], ["Si", 0.5, 0.1667, 0.4855], ["Si", 0.6667, 0.5, 0.4855], ["Si", 0.8333, 0.8333, 0.4855], ["Si", 0.6667, 1.0, 0.4855], ["Si", 0.8333, 0.3333, 0.4855], ["Si", 0.0, 0.6667, 0.4855], ["Si", 0.0, 0.1667, 0.4855], ["C", 0.1667, 0.6667, 0.4718], ["C", 0.3333, 0.0, 0.4718], ["C", 0.1667, 0.1667, 0.4718], ["C", 0.3333, 0.5, 0.4718], ["C", 0.5, 0.8333, 0.4718], ["C", 0.5, 0.3333, 0.4718], ["C", 0.6667, 0.6667, 0.4718], ["C", 0.8333, 0.0, 0.4718], ["C", 0.6667, 0.1667, 0.4718], ["C", 0.8333, 0.5, 0.4718], ["C", 0.0, 0.8333, 0.4718], ["C", 0.0, 0.3333, 0.4718], ["Si", 0.1667, 0.6667, 0.4309], ["Si", 0.3333, 0.0, 0.4309], ["Si", 0.1667, 0.1667, 0.4309], ["Si", 0.3333, 0.5, 0.4309], ["Si", 0.5, 0.8333, 0.4309], ["Si", 0.5, 0.3333, 0.4309], ["Si", 0.6667, 0.6667, 0.4309], ["Si", 0.8333, 0.0, 0.4309], ["Si", 0.6667, 0.1667, 0.4309], ["Si", 0.8333, 0.5, 0.4309], ["Si", 0.0, 0.8333, 0.4309], ["Si", 0.0, 0.3333, 0.4309], ["C", 1.0, 0.5, 0.4173], ["C", 0.1667, 0.8333, 0.4173], ["C", 0.0, 0.0, 0.4173], ["C", 0.1667, 0.3333, 0.4173], ["C", 0.3333, 0.6667, 0.4173], ["C", 0.3333, 0.1667, 0.4173], ["C", 0.5, 0.5, 0.4173], ["C", 0.6667, 0.8333, 0.4173], ["C", 0.5, 1.0, 0.4173], ["C", 0.6667, 0.3333, 0.4173], ["C", 0.8333, 0.6667, 0.4173], ["C", 0.8333, 0.1667, 0.4173], ["Si", 1.0, 0.5, 0.3762], ["Si", 0.1667, 0.8333, 0.3762], ["Si", 0.0, 0.0, 0.3762], ["Si", 0.1667, 0.3333, 0.3762], ["Si", 0.3333, 0.6667, 0.3762], ["Si", 0.3333, 0.1667, 0.3762], ["Si", 0.5, 0.5, 0.3762], ["Si", 0.6667, 0.8333, 0.3762], ["Si", 0.5, 1.0, 0.3762], ["Si", 0.6667, 0.3333, 0.3762], ["Si", 0.8333, 0.6667, 0.3762], ["Si", 0.8333, 0.1667, 0.3762], ["C", 0.1667, 0.6667, 0.3625], ["C", 0.3333, 0.0, 0.3625], ["C", 0.1667, 0.1667, 0.3625], ["C", 0.3333, 0.5, 0.3625], ["C", 0.5, 0.8333, 0.3625], ["C", 0.5, 0.3333, 0.3625], ["C", 0.6667, 0.6667, 0.3625], ["C", 0.8333, 0.0, 0.3625], ["C", 0.6667, 0.1667, 0.3625], ["C", 0.8333, 0.5, 0.3625], ["C", 0.0, 0.8333, 0.3625], ["C", 0.0, 0.3333, 0.3625], ["H", 0.1667, 0.6667, 0.3393], ["H", 0.3333, 0.0, 0.3393], ["H", 0.1667, 0.1667, 0.3393], ["H", 0.3333, 0.5, 0.3393], ["H", 0.5, 0.8333, 0.3393], ["H", 0.5, 0.3333, 0.3393], ["H", 0.6667, 0.6667, 0.3393], ["H", 0.8333, 0.0, 0.3393], ["H", 0.6667, 0.1667, 0.3393], ["H", 0.8333, 0.5, 0.3393], ["H", 0.0, 0.8333, 0.3393], ["H", 0.0, 0.3333, 0.3393], ["Si", 0.9995, 0.5006, 0.9998], ["Si", 0.1676, 0.8316, 0.0003], ["Si", 0.0029, 0.0015, 0.0009], ["Si", 0.1708, 0.3352, 0.9979], ["Si", 0.3386, 0.6709, 0.0003], ["Si", 0.3345, 0.1678, 0.0009], ["Si", 0.5023, 0.5036, 0.0008], ["Si", 0.6667, 0.8358, 0.0004], ["Si", 0.4999, 0.0009, 0.9997], ["Si", 0.6659, 0.3352, 0.0003], ["Si", 0.8352, 0.6712, 0.9981], ["Si", 0.8364, 0.1698, 0.0011], ["C", 0.1674, 0.6657, 0.0129], ["C", 0.3332, 0.9996, 0.0138], ["C", 0.1681, 0.1689, 0.0137], ["C", 0.3344, 0.5023, 0.0132], ["C", 0.5019, 0.8358, 0.0142], ["C", 0.5009, 0.3345, 0.0139], ["C", 0.67, 0.6709, 0.0134], ["C", 0.8355, 0.0021, 0.0134], ["C", 0.6681, 0.169, 0.0132], ["C", 0.8338, 0.5026, 0.0127], ["C", 0.002, 0.834, 0.0135], ["C", 0.0032, 0.3361, 0.013], ["Si", 0.1666, 0.6662, 0.0545], ["Si", 0.3329, 0.9996, 0.0546], ["Si", 0.1669, 0.1673, 0.0545], ["Si", 0.3331, 0.5002, 0.0543], ["Si", 0.5002, 0.8334, 0.0548], ["Si", 0.5001, 0.3333, 0.0548], ["Si", 0.6675, 0.6677, 0.0544], ["Si", 0.8337, 0.0002, 0.0547], ["Si", 0.6667, 0.1671, 0.0545], ["Si", 0.8332, 0.5005, 0.0542], ["Si", 0.0003, 0.8333, 0.0545], ["Si", 0.001, 0.3341, 0.0543], ["C", 0.1667, 0.5, 0.0682], ["C", 0.3333, 0.8333, 0.0682], ["C", 0.1667, 1.0, 0.0682], ["C", 0.3333, 0.3333, 0.0682], ["C", 0.5, 0.6667, 0.0682], ["C", 0.5, 0.1667, 0.0682], ["C", 0.6667, 0.5, 0.0682], ["C", 0.8333, 0.8333, 0.0682], ["C", 0.6667, 1.0, 0.0682], ["C", 0.8333, 0.3333, 0.0682], ["C", 0.0, 0.6667, 0.0682], ["C", 0.0, 0.1667, 0.0682], ["Si", 0.1667, 0.5, 0.1093], ["Si", 0.3333, 0.8333, 0.1093], ["Si", 0.1667, 1.0, 0.1093], ["Si", 0.3333, 0.3333, 0.1093], ["Si", 0.5, 0.6667, 0.1093], ["Si", 0.5, 0.1667, 0.1093], ["Si", 0.6667, 0.5, 0.1093], ["Si", 0.8333, 0.8333, 0.1093], ["Si", 0.6667, 1.0, 0.1093], ["Si", 0.8333, 0.3333, 0.1093], ["Si", 0.0, 0.6667, 0.1093], ["Si", 0.0, 0.1667, 0.1093], ["C", 0.1667, 0.6667, 0.123], ["C", 0.3333, 0.0, 0.123], ["C", 0.1667, 0.1667, 0.123], ["C", 0.3333, 0.5, 0.123], ["C", 0.5, 0.8333, 0.123], ["C", 0.5, 0.3333, 0.123], ["C", 0.6667, 0.6667, 0.123], ["C", 0.8333, 0.0, 0.123], ["C", 0.6667, 0.1667, 0.123], ["C", 0.8333, 0.5, 0.123], ["C", 0.0, 0.8333, 0.123], ["C", 0.0, 0.3333, 0.123], ["Si", 0.1667, 0.6667, 0.164], ["Si", 0.3333, 0.0, 0.164], ["Si", 0.1667, 0.1667, 0.164], ["Si", 0.3333, 0.5, 0.164], ["Si", 0.5, 0.8333, 0.164], ["Si", 0.5, 0.3333, 0.164], ["Si", 0.6667, 0.6667, 0.164], ["Si", 0.8333, 0.0, 0.164], ["Si", 0.6667, 0.1667, 0.164], ["Si", 0.8333, 0.5, 0.164], ["Si", 0.0, 0.8333, 0.164], ["Si", 0.0, 0.3333, 0.164], ["C", 1.0, 0.5, 0.1775], ["C", 0.1667, 0.8333, 0.1775], ["C", 0.0, 0.0, 0.1775], ["C", 0.1667, 0.3333, 0.1775], ["C", 0.3333, 0.6667, 0.1775], ["C", 0.3333, 0.1667, 0.1775], ["C", 0.5, 0.5, 0.1775], ["C", 0.6667, 0.8333, 0.1775], ["C", 0.5, 1.0, 0.1775], ["C", 0.6667, 0.3333, 0.1775], ["C", 0.8333, 0.6667, 0.1775], ["C", 0.8333, 0.1667, 0.1775], ["Si", 1.0, 0.5, 0.2186], ["Si", 0.1667, 0.8333, 0.2186], ["Si", 0.0, 0.0, 0.2186], ["Si", 0.1667, 0.3333, 0.2186], ["Si", 0.3333, 0.6667, 0.2186], ["Si", 0.3333, 0.1667, 0.2186], ["Si", 0.5, 0.5, 0.2186], ["Si", 0.6667, 0.8333, 0.2186], ["Si", 0.5, 1.0, 0.2186], ["Si", 0.6667, 0.3333, 0.2186], ["Si", 0.8333, 0.6667, 0.2186], ["Si", 0.8333, 0.1667, 0.2186], ["C", 0.1667, 0.6667, 0.2323], ["C", 0.3333, 0.0, 0.2323], ["C", 0.1667, 0.1667, 0.2323], ["C", 0.3333, 0.5, 0.2323], ["C", 0.5, 0.8333, 0.2323], ["C", 0.5, 0.3333, 0.2323], ["C", 0.6667, 0.6667, 0.2323], ["C", 0.8333, 0.0, 0.2323], ["C", 0.6667, 0.1667, 0.2323], ["C", 0.8333, 0.5, 0.2323], ["C", 0.0, 0.8333, 0.2323], ["C", 0.0, 0.3333, 0.2323], ["H", 0.1667, 0.6667, 0.2555], ["H", 0.3333, 0.0, 0.2555], ["H", 0.1667, 0.1667, 0.2555], ["H", 0.3333, 0.5, 0.2555], ["H", 0.5, 0.8333, 0.2555], ["H", 0.5, 0.3333, 0.2555], ["H", 0.6667, 0.6667, 0.2555], ["H", 0.8333, 0.0, 0.2555], ["H", 0.6667, 0.1667, 0.2555], ["H", 0.8333, 0.5, 0.2555], ["H", 0.0, 0.8333, 0.2555], ["H", 0.0, 0.3333, 0.2555], ["Ga", 0.871, 0.1764, 0.7025], ["O", 0.3138, 0.5714, 0.7322], ["O", 0.8455, 0.8833, 0.9141], ["O", 0.3237, 0.8506, 0.6737], ["Ga", 0.76, 0.6639, 0.6975], ["O", 0.7585, 0.0421, 0.8172], ["O", 0.8561, 0.9072, 0.7811], ["O", 0.8422, 0.1749, 0.9646], ["O", 0.2128, 0.0082, 0.9116], ["O", 0.5973, 0.906, 0.777], ["Si", 0.9419, 0.0243, 0.8922], ["Ga", 0.8402, 0.4875, 0.6528], ["O", 0.9997, 0.7401, 0.9025], ["O", 0.2786, 0.6834, 0.857], ["Ga", 0.5378, 0.3901, 0.9426], ["O", 0.3572, 0.3263, 0.7405], ["Ga", 0.9231, 0.9242, 0.7441], ["O", 0.8062, 0.1369, 0.6298], ["Ga", 0.3253, 0.0063, 0.652], ["O", 0.4963, 0.9984, 0.9648], ["O", 0.1687, 0.8323, 0.6291], ["O", 0.5938, 0.6684, 0.709], ["O", 0.484, 0.6535, 0.8955], ["Ga", 0.2462, 0.0128, 0.7572], ["O", 0.4512, 0.1201, 0.8274], ["Ga", 0.4797, 0.3023, 0.8343], ["O", 0.6894, 0.3292, 0.6309], ["O", 0.4481, 0.105, 0.7526], ["O", 0.6669, 0.3381, 0.9634], ["O", 0.8591, 0.0845, 0.8724], ["Ga", 0.3077, 0.4684, 0.653], ["O", 0.5198, 0.6258, 0.7677], ["Ga", 0.2471, 0.019, 0.827], ["O", 0.9734, 0.1258, 0.6754], ["Ga", 0.519, 0.5059, 0.8908], ["Ga", 0.1479, 0.1557, 0.6556], ["O", 0.1729, 0.3328, 0.9631], ["O", 0.7276, 0.4905, 0.6836], ["O", 0.7856, 0.2969, 0.9086], ["Ga", 0.6201, 0.0711, 0.7574], ["O", 0.2994, 0.7255, 0.7881], ["O", 0.5085, 0.1337, 0.6863], ["O", 0.6454, 0.4093, 0.7368], ["Ga", 0.5721, 0.2982, 0.7685], ["O", 0.2741, 0.2011, 0.8369], ["O", 0.1644, 0.3158, 0.63], ["Ga", 0.8281, 0.0073, 0.9439], ["O", 0.5426, 0.398, 0.7985], ["O", 0.494, 0.8785, 0.7282], ["O", 0.1722, 0.9495, 0.7928], ["Ga", 0.1979, 0.2402, 0.7176], ["O", 0.8432, 0.6797, 0.9631], ["Ga", 0.468, 0.5151, 0.7345], ["O", 0.3463, 0.6931, 0.9644], ["O", 0.2227, 0.3818, 0.8794], ["Ga", 0.2934, 0.5773, 0.8883], ["O", 0.0038, 0.9974, 0.9647], ["Ga", 0.673, 0.3114, 0.7062], ["Ga", 0.7096, 0.128, 0.8882], ["Ga", 0.422, 0.7324, 0.7598], ["O", 0.2173, 0.9006, 0.8613], ["O", 0.3403, 0.8042, 0.9143], ["O", 0.0071, 0.5151, 0.6317], ["O", 0.6634, 0.2044, 0.788], ["Ga", 0.2947, 0.636, 0.82], ["O", 0.3883, 0.3491, 0.9161], ["Ga", 0.8204, 0.9755, 0.653], ["O", 0.7341, 0.1907, 0.7284], ["O", 0.4719, 0.4991, 0.6327], ["O", 0.6734, 0.9966, 0.9194], ["O", 0.6415, 0.755, 0.8187], ["Ga", 0.1842, 0.6589, 0.9422], ["O", 0.6845, 0.999, 0.6781], ["Ga", 0.0008, 0.8306, 0.6542], ["O", 0.9956, 0.992, 0.6291], ["Ga", 0.3971, 0.9569, 0.7069], ["O", 0.5461, 0.9984, 0.8645], ["O", 0.9953, 0.5006, 0.9629], ["O", 0.0263, 0.9705, 0.8709], ["Si", 0.1079, 0.895, 0.8877], ["O", 0.3329, 0.1632, 0.9653], ["O", 0.2755, 0.3114, 0.6805], ["Ga", 0.182, 0.6737, 0.6554], ["O", 0.0248, 0.1485, 0.917], ["Ga", 0.5406, 0.5702, 0.8055], ["O", 0.5526, 0.4648, 0.8544], ["O", 0.8082, 0.2996, 0.6786], ["Ga", 0.5079, 0.8686, 0.9406], ["O", 0.3131, 0.1522, 0.6301], ["O", 0.6679, 0.8541, 0.9645], ["O", 0.4954, 0.0279, 0.6303], ["Ga", 0.6207, 0.1129, 0.8257], ["O", 0.677, 0.837, 0.6302], ["Ga", 0.0547, 0.7217, 0.716], ["O", 0.2262, 0.8764, 0.7293], ["O", 0.1623, 0.9972, 0.6723], ["Ga", 0.663, 0.1476, 0.654], ["Ga", 0.3681, 0.867, 0.8759], ["O", 0.0647, 0.3247, 0.8237], ["O", 0.6723, 0.5299, 0.9149], ["Ga", 0.835, 0.701, 0.9242], ["Ga", 0.2196, 0.3357, 0.8413], ["O", 0.307, 0.6386, 0.6308], ["O", 0.3541, 0.5042, 0.8212], ["O", 0.5078, 0.5055, 0.9662], ["O", 0.0577, 0.5588, 0.7257], ["O", 0.7598, 0.2458, 0.8506], ["Ga", 0.8306, 0.3304, 0.9453], ["O", 0.9024, 0.7486, 0.7282], ["O", 0.1177, 0.0649, 0.7388], ["O", 0.1659, 0.508, 0.9189], ["O", 0.8131, 0.9877, 0.7256], ["O", 0.0701, 0.319, 0.7199], ["Ga", 0.1776, 0.0026, 0.9493], ["Ga", 0.64, 0.8652, 0.7073], ["Si", 0.7206, 0.8964, 0.7981], ["O", 0.204, 0.5338, 0.6798], ["O", 0.8445, 0.8256, 0.6746], ["O", 0.8574, 0.6614, 0.6306], ["Ga", 0.1979, 0.3334, 0.9232], ["Ga", 0.8969, 0.2008, 0.8387], ["O", 0.1649, 0.8253, 0.9636], ["Si", 0.1582, 0.4974, 0.7147], ["O", 0.0225, 0.6825, 0.6758]]}, "definitions": "The barrier for holes is the channel's valence edge less the insulator's, and that for electrons is the insulator's conduction edge less the channel's. By our own rule, the glass's valence edge passes over one filled level for every 20 anions, which in oxides usually puts it 0.2 to 0.7 eV under the highest, and with nitrogen can put it further. Its conduction edge passes over up to as many empty levels that are spread over fewer than ten atoms.", "run_times": ["r²SCAN and HSE06 on the channel's crystal (8 atoms): 8 s on 16 vCPUs (Intel Xeon).", "melt, quench and vibrations of the glass with PET-MAD, 6 runs (125 atoms): 2,671 to 3,158 s each on 4 vCPUs (AMD EPYC).", "r²SCAN relaxation of the glass in the DFT code, 6 runs (125 atoms): 157 to 601 s each on 16 vCPUs (AMD EPYC, Intel Xeon).", "levels of the glass in the DFT code, once with HSE06 and twice with dielectric-dependent PBE0, 6 runs (125 atoms): 372 to 672 s each on 16 vCPUs (AMD EPYC).", "melt and quench of the insulator on the channel with PET-MAD, 10 runs (292 atoms): 791 to 5,777 s each on 16 vCPUs (AMD EPYC, Intel Xeon).", "r²SCAN relaxation of the stack in the DFT code, 10 runs (388 atoms): 163 to 509 s each on 16 vCPUs (AMD EPYC, Intel Xeon)."]}